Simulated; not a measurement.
{"formula": "YMg11Rh", "space_group": "C2/m", "property": "orbital make-up of the electronic states", "method": {"name": "r²SCAN, with Löwdin's projections of the states", "program": "our DFT code", "known_error": "In our tests on 61 crystals, our DFT code and VASP agreed within 0.05 eV on a centre and 1 point on a share nine times in ten, but another choice of orbitals often changes a share by 10 to 60% of itself, and typically moves a centre by 0.1 eV, or by 0.3 for an early metal's d and 0.7 for a metal's p."}, "notes": ["Our DFT code projects the states on free atoms' orbitals, made orthogonal by Löwdin's method, and our own script averages over energy, so counts and shares are approximate.", "A shell's centre is the mean energy of the middle 80% of its filled states, over all its element's atoms, and its marks are the means around their 10% and 90% points. Its count includes its share of the bonds, so a formally empty shell has one too.", "Energies are from the Fermi level, and states are counted down to −12 eV, or −17 for Y 4d. A shell may have gaps between its marks, so its centre is a mean and needn't be a level. Weight in a distant band can pull a mark far out, and the centre too.", "Densities of states are of both spins, and are converged to about 5%, except beside narrow peaks and in dips. Those at the Fermi level are averaged over about 0.1 eV, so beside a steep edge they take in its tail.", "The d shell of Y is wide enough to take in part of the neighbours' states, so its weight in the filled states and at the Fermi level can be too high."], "caution": "Some of these results are doubtful; see the notes after them.", "structure": {"cell": {"a": 5.69, "b": 14.172, "c": 7.606, "beta": 111.55}, "sites": [["Y", "2a", 0, 0, 0], ["Mg", "2c", 0, 0, 0.5], ["Mg", "4e", 0.25, 0.25, 0], ["Mg", "8j", 0.0944, 0.3983, 0.2197], ["Mg", "8j", 0.1986, 0.1657, 0.3605], ["Rh", "2d", 0, 0.5, 0.5]], "relaxed_in": "r²SCAN", "starting_structure": "a calculated one from the Alexandria database"}, "values": {"filled_shells": {"Y 4d": {"electrons_per_atom": 2.6, "centre_eV": -1.2, "lower_mark_eV": -3.4, "upper_mark_eV": -0.1}, "Rh 4d": {"electrons_per_atom": 9.0, "centre_eV": -2.03, "lower_mark_eV": -3.0, "upper_mark_eV": -1.0}}, "states_at_the_fermi_level_per_eV_per_atom": 0.56, "mean_states_per_eV_per_atom_in_ranges_from_the_fermi_level": {"−1.5 to 0 eV": 0.53, "−0.3 to 0 eV": 0.56, "0 to 0.3 eV": 0.48, "0 to 1.5 eV": 0.39}, "shares_at_the_fermi_level_percent": {"Y 4d": 27, "Rh 4d": 8, "the rest": 64}, "states_at_the_fermi_level_per_eV_per_atom_of_its_element": {"Y 4d": 2.01, "Rh 4d": 0.6}}, "ground_state": {"method": "r²SCAN", "program": "our DFT code", "energy_above_hull_meV_per_atom": 36, "magnetic_order": "none"}, "notes_on_the_results": {"notes": ["Within 1.5 eV of the Fermi level the density of states, per eV and atom and averaged over about 0.1 eV, is highest (0.62) at the lower end of that range. Within 1.5 eV of the Fermi level it is lowest (0.32) at +1.05 eV.", "The rest of the states lies in shells that aren't named, such as most elements' outer s, or in no orbital, as between the atoms. At the Fermi level it is so large that the named shells are a poor description. Most metals' empty p shells aren't projected on, so their neighbours' counts and shares take in part of that weight."]}, "run_times": {"this_property": ["Our DFT code, r²SCAN single point with density of states (13 atoms, 245 k-points, 1,690-point k-mesh for the density of states): 66 s on 16 vCPUs (AMD EPYC)."]}}